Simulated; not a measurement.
{"formula": "Y6AuZn2", "space_group": "Immm", "property": "Mössbauer parameters", "of": {"nucleus": "197Au"}, "method": {"name": "r²SCAN", "program": "dft", "known_error": "Those of linear gold(I) were 11 to 38% too small, and those of square-planar gold(III) up to 1.9 mm/s off, most of all where the measured one is near zero."}, "notes": ["Spin–orbit coupling is left out, which can move the gradients at and beside Au. In our tests it moved some heavy elements' by next to nothing, and Bi's in Bi₂Se₃ by over half.", "The line was fitted to shifts from −1.47 to +2.45 mm/s, so one outside that range may be further off."], "structure": {"cell": {"a": 9.724, "b": 9.869, "c": 9.877}, "sites": [["Y", "8l", 0, 0.3253, 0.2868], ["Y", "8m", 0.176, 0, 0.2663], ["Y", "8n", 0.1931, 0.2503, 0], ["Au", "2a", 0, 0, 0], ["Au", "2d", 0.5, 0, 0.5], ["Zn", "4e", 0.3643, 0, 0], ["Zn", "4h", 0, 0.1249, 0.5]], "relaxed_in": "r²SCAN", "starting_structure": "a calculated one from the Alexandria database"}, "values": {"sites": {"Au1": {"isomer_shift_mm_per_s": null, "quadrupole_splitting_mm_per_s": 1.44, "Vzz_1e21_V_per_m2": 13.4, "asymmetry": 0.26, "Vzz_axis": "along a"}, "Au2": {"isomer_shift_mm_per_s": null, "quadrupole_splitting_mm_per_s": 0.88, "Vzz_1e21_V_per_m2": 8.0, "asymmetry": 0.49, "Vzz_axis": "along a"}}}, "ground_state": {"method": "r²SCAN", "program": "dft", "energy_above_hull_meV_per_atom": 69, "magnetic_order": "none"}, "notes_on_the_results": {"notes": ["The parameters are for atoms at rest. Velocities are for the γ ray of 77.3 keV. The splitting has the sign of eQVzz, for the ground level's tabulated quadrupole moment Q of +547 mb (Stone, IAEA, INDC(NDS)-0833, 2021). A site's number counts its element's sites in the structure's order.", "At Au1 the isomer shift comes out as +5.83 mm/s.", "At Au2 the isomer shift comes out as +4.55 mm/s.", "By Löwdin's projections in the DFT code, Au1's d orbitals hold 9.57 electrons, and dxy + dx²−y² − (dxz + dyz)/2 − dz² is −0.02, with z along the axis of Vzz; Au2's d orbitals hold 9.54 electrons, and dxy + dx²−y² − (dxz + dyz)/2 − dz² is −0.01, with z along the axis of Vzz. These counts move charge from anions to cations, so they compare only between sites with like neighbours, and to about 0.03 electron. A positive imbalance makes Vzz more positive, but uneven p orbitals, which aren't counted, often outweigh it.", "The isomer shift is against a source in Pt, from the density at the nucleus by a straight line that is fitted to the measured shifts of 12 sites. It misses those by nearly a fifth of their range, so the shift isn't given as a value."]}, "run_times": {"this_property": ["r²SCAN single point with electric field gradients (18 atoms, 500 k-points): 4.9 min on 4 vCPUs (Intel Xeon).", "r²SCAN single point with electric field gradients on a coarser k-mesh as a check (18 atoms, 192 k-points): 52 s on 4 vCPUs (Intel Xeon).", "r²SCAN single point (18 atoms, 192 k-points): 29 s on 16 vCPUs (Intel Xeon).", "Together these used 31 vCPU-minutes."]}}